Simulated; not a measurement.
{"formula": "AlF3", "space_group": "Cmcm", "property": "point defect", "of": {"defect": "Ti on Al's site", "site": ["Al", "8d", 0.25, 0.25, 0]}, "method": {"name": "r²SCAN supercell at one k-point, searched from several starting structures in PBEsol, relaxed in VASP, given its energies by single points in our DFT code, corrected for its size, and set against HSE06's band edges", "program": "VASP 6.6.1 for the supercells' structures, with our DFT code for their energies, our DFT code for the band edges and the permittivity, and pydefect 0.10.1 for the correction", "known_error": "Twenty donors' levels were 0.15 eV from measured ones on average, but the seven deeper than 0.1 eV were 0.4 off and the worst 1.4; formation energies were 0.5 eV off for Schottky and Frenkel pairs, nearly all in halides, and a like calculation of neutral oxygen vacancies was 0.8 eV off. All those tests but the oxygen vacancies' had VASP's energies for the supercells, and not our DFT code's. The cells weren't relaxed again in our DFT code, which would usually change the energies only slightly. A capture's relaxation and emission peak are more sensitive to that."}, "notes": ["Charges from +1 to −1 were calculated, in a supercell of 72 atoms whose images lie 9.9 Å apart. There, at one mean-value k-point, away from Γ, VASP relaxed eleven defect structures with PBEsol, and then, with r²SCAN, the best at each charge that the defect held. A relaxation stops, often at its first step in the second functional, once it is predicted to gain under 4 meV more in the first or 8 meV in the second, and that gain is counted. One that runs out of steps may have up to 50 meV left. The size correction (after Kumagai and Oba) uses a static permittivity of 4.1 to 4.3 by axis. Of two sites it is on the one that is lowest at a charge of +1, by 0.03 eV in PBEsol. Its other charges were started only there, and on another site its levels may differ.", "Where Ti has a partly filled d or f shell, its levels are less sure, since r²SCAN misplaces such a shell.", "Each charge's spin was chosen in PBEsol, at a k-point that splits degenerate levels, so a higher one may be the true one. Only the nearest neighbours are listed, so longer bonds may be left out. HSE06 often makes so wide a gap too narrow, by a few tenths of an eV or, in the widest, by over 2 eV, so levels may lie further from one edge or both than is given, and one just inside the true gap may be missed. The edges' error also passes into the formation energies of charged states, and of those with a shallow or localised carrier.", "The remaining notes are on the crystal's structure and ground state.", "A real form can lie above another if it is made at high pressure or temperature. DFT can also misrank two forms, as r²SCAN puts rutile above anatase, and hcp Co above bcc.", "The gap of a halide in r²SCAN is typically 25 to 35% too narrow, by our tests."], "values": {"host_band_gap_eV": 10.26, "stable_charges": [1, 0, -1], "transition_levels": [{"charges": "+1/0", "above_valence_band_eV": 5.27, "below_conduction_band_eV": 4.99}, {"charges": "0/-1", "above_valence_band_eV": 8.78, "below_conduction_band_eV": 1.48}], "formation_energy_with_fermi_level_at_valence_band_top_eV": {"+1": -4.86, "0": 0.41, "-1": 9.19}, "formation_energy_with_fermi_level_in_mid_gap_eV": 0.26, "growth_for_these_energies": {"favours_the_defect": "most", "chemical_potentials_from_elements_at_0_K_eV": {"Ti": -0.18, "Al": -1.03}, "in_equilibrium_with": ["solid TiF₃ from the Materials Project"]}, "unpaired_electrons": {"+1": 0, "0": 1, "-1": 2}, "capture_of_a_carrier": {"charge_before": 0, "captures": "hole", "zero_phonon_line_eV": 5.27, "relaxation_energy_eV": 1.66, "mean_phonon_energy_meV": 82, "huang_rhys_factor": null, "classical_barrier_to_nonradiative_capture_eV": null, "emission_peak_if_radiative_eV": 3.61, "emission_width_at_300_K_eV": 0.9}}, "structure": {"cell": {"a": 6.927, "b": 11.936, "c": 7.083}, "sites": [["Al", "4a", 0, 0, 0], ["Al", "8d", 0.25, 0.25, 0], ["F", "4c", 0, 0.0274, 0.25], ["F", "8f", 0, 0.2861, 0.0355], ["F", "8g", 0.2223, 0.7269, 0.25], ["F", "16h", 0.1841, 0.1051, 0.5313]], "relaxed_in": "r²SCAN", "starting_structure": "a measured one from the Crystallography Open Database"}, "ground_state": {"method": "r²SCAN", "program": "our DFT code", "energy_above_hull_meV_per_atom": 8, "magnetic_order": "none"}, "notes_on_the_results": {"notes": ["Aligned by the mean electrostatic potential, HSE06's valence-band top lies 1.17 eV below r²SCAN's, and its conduction-band bottom 0.16 eV above r²SCAN's, whose gap is 8.92 eV with the supercell's settings. Unless it is said below, a deep level stays put while those edges move, so its depth changes by that edge's shift.", "The formation energies and levels are from single points in our DFT code with r²SCAN, at the same k-point, on the structures that VASP relaxed: the perfect cell's and the defect's at charges of +1, 0 and −1. The elements' energies are our DFT code's too, as the chemical potentials are. The structures, the spins, the orbitals that decide which states count and the relaxation that follows a capture are VASP's. So are r²SCAN's own gap and band edges above, and the energy by which the perfect crystal traps a carrier, which therefore compares only roughly with the energies here.", "At a charge of +1, it has 6 F at 1.87 Å, where Al had 6 F at 1.80 Å. At a charge of 0, with one unpaired electron and 94% of the atoms' spin on one Ti, it has 6 F at 1.93 to 1.97 Å, where Al had 6 F at 1.80 Å. At a charge of −1, with two unpaired electrons and 97% of the atoms' spin on one Ti, it has 6 F at 2.06 Å, where Al had 6 F at 1.80 Å.", "At a charge of 0 the defect can capture a hole from the valence-band top, which frees 5.27 eV. The atoms then move, by 1.4 amu^½ Å in mass-weighted distance, and give 1.66 eV to phonons, so the emission peaks at 3.61 eV. Of that relaxation, 0.67 eV is the correction for the cell's size, mostly for the ions' polarisation beyond it. The motion and its forces are only those within the cell. By the forces that set off that motion, the phonons' mean energy is 82 meV. That makes the band 0.87 eV wide at half its height in the cold, and 0.90 eV at 300 K. The classical barrier to capture and the Huang–Rhys factor are too sensitive to the small forces that were left on the initial structure to be given. Any error in HSE06's gap passes into these energies. Stiff modes rule the phonons' mean energy, so a Huang–Rhys factor made from it would be a lower bound. The hole is taken from its band's edge, though by this method it first traps itself in this crystal, by 1.66 eV, which would lower the zero-phonon line by as much. In our tests in GaN, this method's emission peaks were 0.15 to 0.9 eV too low.", "F₂ is taken as no richer than at 1000 K and 1 bar, and all else is at 0 K. With the Fermi level less than 4.86 eV above the valence-band top, or less than 1.07 eV below the conduction-band bottom, its energy is below zero, so it would form until it had pushed the Fermi level back.", "The remaining notes are on the crystal's structure and ground state.", "The crystal lies 8 meV per atom above another structure of this formula, a measured one (COD 1000467) in space group R-3c."]}, "run_times": {"this_property": ["Our DFT code, r²SCAN single point, 5 runs: from 9 s (24 atoms, 36 k-points) to 44 s (72 atoms, 1 k-point, spin-polarised) on 4 vCPUs, summing to 2.0 min.", "Our DFT code, HSE06 single point with band energies (24 atoms, 3×3×3 k-mesh, bands at 1 k-point): 30 s on 16 vCPUs (AMD EPYC).", "Our DFT code, r²SCAN single point with band energies (24 atoms, 84 k-points, bands at 4 k-points): 16 s on 4 vCPUs (AMD EPYC).", "Our DFT code, r²SCAN DFPT Γ-point phonons, permittivity and Born charges with their ground state (24 atoms, 36 k-points, further k-points of its own for the field's response): 34 s on 16 vCPUs (AMD EPYC).", "pydefect, finite-size charge corrections, 12 runs: 2 to 5 s each on 4 vCPUs (AMD EPYC), summing to 40 s.", "Its runs, timed or not, include those on the perfect crystal, and any on an element, but not those behind its hull of competing phases."]}}